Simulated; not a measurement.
{"formula": "Sc2NiIrIn4", "space_group": "Amm2", "property": "relaxed structure and formation energy", "method": {"name": "r²SCAN", "program": "dft", "known_error": "On alloys and other crystals with few anions or none in our tests, it missed measured formation enthalpies by 0.05 eV per atom and volumes by 1.5% on average. Its competing phases and elements may have used any of our builds. Put on one zero, their energies agreed within 0.13 meV per atom in nine of ten, but about one magnetic run in fifty ended in another state."}, "notes": ["DFT took every step of the relaxation. No distortion of lower symmetry was looked for, except any that an order of spins or orbitals brings, so the crystal may be unstable against one.", "The values with spin–orbit coupling rest on a further run, with no atom moved. All the others leave it out.", "The hull is built from a list of measured and predicted phases of these elements, in the same method. Most of those were relaxed by a learned potential and then loosely by DFT, which in a few left the potential's cell as it was.", "In our tests the cohesive energies of 22 transition metals missed by 0.4 eV per atom on average, and a compound carries its elements' errors in proportion.", "The states at the Fermi level are averaged over about 0.1 eV.", "A label such as Sc1 counts that element's sites, in the structure's order.", "The formation energy is relative to hcp Sc (ferromagnetic in r²SCAN, unlike the real metal; the moments lower that metal by about 40 meV per Sc atom), ferromagnetic fcc Ni, fcc Ir and tetragonal In.", "Our list of phases has no other structure of this formula, so none was compared."], "structure": {"cell": {"a": 7.629, "b": 4.163, "c": 9.93}, "sites": [["Sc", "2a", 0, 0, 0], ["Sc", "2b", 0.5, 0, 0.1432], ["Ni", "2a", 0, 0, 0.2833], ["Ir", "2b", 0.5, 0, 0.8459], ["In", "4c", 0.1925, 0, 0.7078], ["In", "4c", 0.2909, 0, 0.427]], "relaxed_in": "r²SCAN", "before_relaxation": {"source": "a calculated one from the Open Quantum Materials Database", "space_group": "Amm2", "cell": {"a": 7.658, "b": 4.208, "c": 9.997}, "sites": [["Sc", "2a", 0, 0, 0], ["Sc", "2b", 0.5, 0, 0.1399], ["Ni", "2a", 0, 0, 0.2802], ["Ir", "2b", 0.5, 0, 0.8455], ["In", "4c", 0.1931, 0, 0.7065], ["In", "4c", 0.29, 0, 0.4257]]}}, "values": {"formation_energy_eV_per_atom": -0.5, "energy_above_hull_meV_per_atom": 50, "cohesive_energy_eV_per_atom": 4.18, "band_gap_eV": 0.0, "states_at_fermi_level_per_eV_per_atom": 0.53, "unenhanced_sommerfeld_coefficient_mJ_per_K2_per_mol_of_atoms": 1.24, "density_g_per_cm3": 8.43, "volume_Å3_per_atom": 19.71, "magnetic_order": "none", "formation_energy_with_spin_orbit_eV_per_atom": -0.5, "band_gap_with_spin_orbit_eV": 0.0, "states_at_fermi_level_with_spin_orbit_per_eV_per_atom": 0.52, "dimensions_of_bonding": 3, "is_polar": true, "nearest_neighbours_Å": {"Ni–In": 2.64, "Ir–In": 2.72, "Sc–Ni": 2.81, "Sc–Ir": 2.9}, "neighbours": {"Sc1": "3 Ni (1 at 2.81 and 2 at 2.99 Å) and 10 In (4 at 3.13, 2 at 3.25 and 4 at 3.28 Å)", "Sc2": "3 Ir (2 at 2.90 and 1 at 2.95 Å) and 10 In (4 at 3.20, 2 at 3.24 and 4 at 3.39 Å)", "Ni": "6 In (2 at 2.64 and 4 at 2.65 Å) and 3 Sc (1 at 2.81 and 2 at 2.99 Å)", "Ir": "6 In (2 at 2.72 and 4 at 2.74 Å) and 3 Sc (2 at 2.90 and 1 at 2.95 Å)", "In1": "2 Ni at 2.65 Å, 1 Ir at 2.72 Å, 4 In (1 at 2.89, 1 at 2.94 and 2 at 3.10 Å) and 5 Sc (2 at 3.20, 1 at 3.25 and 2 at 3.28 Å)", "In2": "1 Ni at 2.64 Å, 2 Ir at 2.74 Å, 4 In (1 at 2.89, 2 at 3.10 and 1 at 3.19 Å) and 5 Sc (2 at 3.13, 1 at 3.24 and 2 at 3.39 Å)"}, "lowest_mixture_of_other_formulas": [{"formula": "ScNi2In7", "space_group": "I4/mmm", "share_of_atoms": 0.455, "formation_energy_eV_per_atom": -0.297, "structure_is_from": "our own calculations"}, {"formula": "Sc3Ir2In4", "space_group": "P-6", "share_of_atoms": 0.256, "formation_energy_eV_per_atom": -0.7, "structure_is_from": "our own calculations"}, {"formula": "Sc3Ni2In4", "space_group": "P-6", "share_of_atoms": 0.153, "formation_energy_eV_per_atom": -0.542, "structure_is_from": "our own calculations"}, {"formula": "ScIr", "space_group": "Pm-3m", "share_of_atoms": 0.136, "formation_energy_eV_per_atom": -1.122, "structure_is_from": "the Materials Project"}], "energy_above_that_mixture_meV_per_atom": 50}, "notes_on_the_results": {"notes": ["No lower state came from starting with parallel or opposed spins."]}, "run_times": {"relaxation_and_ground_state": ["The learned potential PET-OMat, first guess at the structure, which DFT may not use (8 atoms): 9 s on 4 vCPUs (Intel Xeon).", "r²SCAN single point, 16 runs (8 atoms): from 12 s (240 k-points, light settings) to 42 s (600 k-points) on 4 vCPUs, summing to 6.0 min.", "r²SCAN single point, 8 runs (16 atoms, spin-polarised, light settings): from 14 s (120 k-points) to 30 s (150 k-points) on 16 vCPUs, summing to 2.9 min.", "r²SCAN relaxation, 3 runs (8 atoms): from 12 s (240 k-points, 5 steps) to 25 s (600 k-points, 6 steps) on 16 vCPUs (AMD EPYC), summing to 52 s.", "r²SCAN relaxation (8 atoms, 120 k-points, 5 steps): 19 s on 4 vCPUs (Intel Xeon).", "r²SCAN single point with band energies (8 atoms, 288 k-points, bands at 270 k-points): 18 s on 16 vCPUs (AMD EPYC).", "r²SCAN single point with density of states (8 atoms, 108 k-points, 864-point k-mesh for the density of states): 33 s on 4 vCPUs (Intel Xeon).", "r²SCAN+SOC single point with density of states (8 atoms, 108 k-points, 864-point k-mesh for the density of states): 28 s on 16 vCPUs (AMD EPYC).", "Together these used 1.7 vCPU-hours."]}}